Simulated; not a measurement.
{"formula": "Sr2PbSnO6", "space_group": "P2_1/c", "property": "Mössbauer parameters", "of": {"nucleus": "119Sn"}, "method": {"name": "r²SCAN", "program": "dft", "known_error": "In our tests its isomer shifts missed 27 measured ones by 0.12 mm/s on average, and its splittings were typically a quarter off, and too large for tin(II)."}, "notes": ["The parameters are for atoms at rest. Velocities are for the γ ray of 23.87 keV. The splitting has the sign of eQVzz, for the excited level's tabulated quadrupole moment Q of −132 mb (Stone, IAEA, INDC(NDS)-0833, 2021).", "The isomer shift is against CaSnO₃ or SnO₂, from the density at the nucleus by a straight line that is fitted to the measured shifts of 27 sites. How well it ranks similar crystals hasn't been tested.", "Spin–orbit coupling is left out, which can move the gradients at and beside Pb and Sn. In our tests it moved some heavy elements' by next to nothing, and Bi's in Bi₂Se₃ by over half.", "The remaining notes are on the crystal's structure and ground state.", "The gap of an oxide of Zn, Cd, In or tetravalent Sn in r²SCAN is often half the real one."], "values": {"sites": {"Sn": {"isomer_shift_mm_per_s": 0.16, "quadrupole_splitting_mm_per_s": -0.09, "Vzz_1e21_V_per_m2": 1.02, "asymmetry": 0.75, "Vzz_axis": "at 55° to its shortest bond (to O)"}}}, "structure": {"cell": {"a": 5.8, "b": 5.871, "c": 10.058, "beta": 125.13}, "sites": [["Sr", "4e", 0.2596, 0.0406, 0.7502], ["Pb", "2a", 0, 0, 0], ["Sn", "2d", 0.5, 0, 0.5], ["O", "4e", 0.173, 0.0255, 0.2566], ["O", "4e", 0.2576, 0.7031, 0.0433], ["O", "4e", 0.3443, 0.2155, 0.0451]], "relaxed_in": "r²SCAN", "starting_structure": "a calculated one from the Alexandria database"}, "ground_state": {"method": "r²SCAN", "program": "dft", "energy_above_hull_meV_per_atom": 8, "magnetic_order": "none"}, "notes_on_the_results": {"notes": ["By Löwdin's projections, Sn's valence shell holds 0.77 s and 1.49 p electrons, of which the p orbital along the axis of Vzz holds 0.49 electrons, and the two across it 0.50 each on average. These counts move charge from anions to cations, so they compare only between sites with like neighbours, and to about 0.03 electron. In our tests an imbalance of under 0.2 electron followed the gradient poorly. In a few test crystals an s electron was worth about +3.6 mm/s of shift, and a p electron −0.4."]}, "run_times": {"this_property": ["r²SCAN single point with electric field gradients (20 atoms, 150 k-points): 6 s on 16 vCPUs (AMD EPYC).", "r²SCAN single point (20 atoms, 150 k-points): 14 s on 16 vCPUs (Intel Xeon).", "Together these used 5.3 vCPU-minutes."]}}